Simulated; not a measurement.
{"formula": "Tl3NdPm2S6", "space_group": "C2/m", "property": "electric field gradients and quadrupole couplings", "method": {"name": "r²SCAN+rVV10", "program": "our DFT code", "known_error": "In our tests on 74 crystals, 83 quadrupole couplings of various elements lay typically 10% from the measured ones, and within 25% four times in five, though small ones can be far off."}, "notes": ["The gradients are for atoms at rest. Vzz is the tensor's principal value of largest size. A coupling is the size of eQVzz/h, for the isotope's tabulated quadrupole moment Q (Stone, IAEA, INDC(NDS)-0833, 2021). A site's number counts its element's sites in the structure's order.", "Spin–orbit coupling is left out, which can move the gradients at and beside Tl. In our tests it moved some heavy elements' by next to nothing, and Bi's in Bi₂Se₃ by over half.", "We haven't compared a gradient at Tl1 and Tl2 with measurement, so the known error doesn't cover it.", "Any hyperfine field from the 4f moments of Nd and Pm is left out.", "The remaining notes are on the crystal's structure and ground state.", "Nd and Pm are calculated as trivalent, with their 4f electrons held in the core, so those moments and levels are left out. Their PAW files are pslibrary's, regenerated with an added f projector that was set by agreement with VASP.", "The gap in r²SCAN+rVV10 is typically 20 to 30% too narrow, by our tests.", "The ground state's values with spin–orbit coupling are our DFT code's without it, plus the changes that VASP finds in r²SCAN, since our DFT code can't add it with our PAW files that hold 4f electrons in the core."], "values": {"sites": {"Tl1": {"Vzz_1e21_V_per_m2": -6.24, "asymmetry": 0.05}, "Tl2": {"Vzz_1e21_V_per_m2": -6.22, "asymmetry": 0.04}, "Nd": {"Vzz_1e21_V_per_m2": null}, "Pm": {"Vzz_1e21_V_per_m2": null}, "S1": {"Vzz_1e21_V_per_m2": 1.0, "asymmetry": 0.03, "Vzz_axis": "at 57° to its shortest bond (to Pm)", "isotope": "33S", "quadrupole_coupling_size_MHz": 1.67, "highest_NQR_line_MHz": 0.835}, "S2": {"Vzz_1e21_V_per_m2": 1.02, "asymmetry": 0.01, "Vzz_axis": "at 57° to its shortest bond (to Pm)", "isotope": "33S", "quadrupole_coupling_size_MHz": 1.71, "highest_NQR_line_MHz": 0.854}}}, "structure": {"cell": {"a": 7.141, "b": 12.369, "c": 7.805, "beta": 107.76}, "sites": [["Tl", "2a", 0, 0, 0], ["Tl", "4g", 0, 0.3336, 0], ["Nd", "2d", 0, 0.5, 0.5], ["Pm", "4h", 0, 0.1667, 0.5], ["S", "4i", 0.2335, 0, 0.7061], ["S", "8j", 0.2366, 0.3324, 0.7067]], "relaxed_in": "r²SCAN+rVV10", "starting_structure": "a calculated one from the Alexandria database"}, "ground_state": {"method": "r²SCAN+rVV10", "program": "our DFT code", "energy_above_hull_meV_per_atom": 0, "magnetic_order_without_4f_moments": "none"}, "notes_on_the_results": {"notes": ["In 10²¹ V/m², Vzz comes out as +3.91 (asymmetry 0.07) at Nd and +3.48 (asymmetry 0.01) at Pm. That isn't given as a value, since the 4f electrons are frozen as a round shell, which leaves out their own gradient.", "By Löwdin's projections, S1's p orbital along the axis of Vzz holds 1.56 electrons, and the two across it 1.60 each on average; S2's p orbital along the axis of Vzz holds 1.56 electrons, and the two across it 1.60 each on average. These counts move charge from anions to cations, so they compare only between sites with like neighbours, and to about 0.03 electron. In our tests an imbalance of under 0.2 electron followed the gradient poorly."]}, "run_times": {"this_property": ["Our DFT code, r²SCAN+rVV10 single point with electric field gradients (12 atoms, 135 k-points): 24 s on 16 vCPUs (Intel Xeon).", "Our DFT code, r²SCAN+rVV10 single point (12 atoms, 135 k-points): 20 s on 16 vCPUs (AMD EPYC).", "Together these used 12 vCPU-minutes."]}}